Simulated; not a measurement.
{"formula": "Cu2GeTe3", "space_group": "Imm2", "property": "Raman spectrum", "method": {"name": "harmonic modes at Γ, from force constants by displacements in r²SCAN+rVV10", "program": "The DFT code, with our own scripts for the modes and their symmetries", "known_error": "In our tests on 8 metals, half of 23 measured Raman lines were met within 2.1%, but three were 13 to 15% off."}, "notes": ["Only a few kinds of bond are examined in naming a mode's motion, so it may also stretch others.", "The lines' areas aren't calculated.", "The k-points can move a metal's low modes far: in our tests a denser mesh raised one by half in one metal, and made a large imaginary one real in another.", "The values leave out spin–orbit coupling.", "The remaining notes are on the crystal's structure and ground state.", "r²SCAN+rVV10 puts Cu's and Ag's filled d levels too high, so such a compound's gap is typically 0.6 to 1.1 eV too narrow, and can close."], "caution": "Some of these results are doubtful; see the notes after them.", "values": {"lines_allowed_by_symmetry": 15, "strongest_line_cm-1": null, "strongest_line_percent_of_area": null, "strongest_line_efficiency_1e-9_per_cm_per_sr": null, "total_efficiency_1e-9_per_cm_per_sr": null, "lines": [{"frequency_cm-1": 47, "symmetry": "A2", "kinetic_energy_and_motion": "Te 60%, Cu 40%"}, {"frequency_cm-1": 61, "symmetry": "B1", "kinetic_energy_and_motion": "Te 63%, Ge 23%"}, {"frequency_cm-1": 80, "symmetry": "B2", "kinetic_energy_and_motion": "Te 54%, Cu 32%"}, {"frequency_cm-1": 86, "symmetry": "A1", "kinetic_energy_and_motion": "Te 53%, Cu 36%"}, {"frequency_cm-1": 126, "symmetry": "B2", "kinetic_energy_and_motion": "Te 79%, Cu 19%"}, {"frequency_cm-1": 132, "symmetry": "A1", "kinetic_energy_and_motion": "Te 82%"}, {"frequency_cm-1": 151, "symmetry": "A1", "kinetic_energy_and_motion": "Cu 72%, Te 25%; stretches Cu–Te"}, {"frequency_cm-1": 157, "symmetry": "B2", "kinetic_energy_and_motion": "Cu 72%, Te 26%; stretches Cu–Te"}, {"frequency_cm-1": 169, "symmetry": "B1", "kinetic_energy_and_motion": "Ge 64%, Te 36%; stretches Ge–Te"}, {"frequency_cm-1": 173, "symmetry": "B2", "kinetic_energy_and_motion": "Cu 55%, Te 45%; stretches Cu–Te"}, {"frequency_cm-1": 178, "symmetry": "A1", "kinetic_energy_and_motion": "Cu 55%, Te 44%; stretches Cu–Te"}, {"frequency_cm-1": 187, "symmetry": "A2", "kinetic_energy_and_motion": "Cu 60%, Te 40%; stretches Cu–Te"}, {"frequency_cm-1": 188, "symmetry": "B1", "kinetic_energy_and_motion": "Cu 64%, Te 36%; stretches Cu–Te"}, {"frequency_cm-1": 212, "symmetry": "A1", "kinetic_energy_and_motion": "Ge 69%, Te 31%; stretches Ge–Te"}, {"frequency_cm-1": 225, "symmetry": "B2", "kinetic_energy_and_motion": "Ge 70%, Te 30%; stretches Ge–Te"}], "optical_modes_by_where_symmetry_allows_them": {"Raman": "2A2", "Raman and infrared": "5A1 + 3B1 + 5B2"}}, "structure": {"cell": {"a": 4.272, "b": 12.591, "c": 5.883}, "sites": [["Cu", "4d", 0, 0.3326, 0], ["Ge", "2a", 0, 0, 0.0245], ["Te", "2b", 0, 0.5, 0.2434], ["Te", "4d", 0, 0.1729, 0.2673]], "relaxed_in": "r²SCAN+rVV10", "starting_structure": "a calculated one from the Materials Project"}, "ground_state": {"method": "r²SCAN+rVV10", "program": "dft", "energy_above_hull_meV_per_atom": 15, "magnetic_order": "none"}, "notes_on_the_results": {"notes": ["In r²SCAN+rVV10 the crystal has no gap, so any laser would be in resonance.", "A separate calculation of its harmonic spectrum, by frozen waves, found no imaginary mode at its own wavevectors."]}, "run_times": {"this_property": ["r²SCAN+rVV10 finite-difference Γ-point phonons with their ground state (6 atoms, 560 k-points): 6.5 min on 16 vCPUs (AMD EPYC)."]}}